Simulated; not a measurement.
{"formula": "C4H10N2", "space_group": "P2_1/c", "property": "effective masses", "method": {"name": "r²SCAN+rVV10 without spin–orbit coupling or phonons, as the bare bands' conductivity masses, averaged over each edge's carriers at 300 K", "program": "The DFT code and BoltzTraP2 26.3.1"}, "notes": ["A carrier's mass is the harmonic mean over directions.", "The distance to the next band is the least at one k-point, among the states within 0.1 eV of the edge.", "Coordinates of k are in the reciprocal axes of the conventional cell.", "The remaining notes are on the crystal's structure and ground state.", "In a crystal of molecules, the gap in r²SCAN+rVV10 was typically 35 to 45% narrower than by G₀W₀ in our tests."], "caution": "Some of these results are doubtful; see the notes after them.", "structure": {"cell": {"a": 5.944, "b": 5.096, "c": 8.411, "beta": 112.63}, "sites": [["C", "4e", 0.1994, 0.1643, 0.0133], ["C", "4e", 0.2322, 0.5873, 0.6167], ["H", "4e", 0.0291, 0.6941, 0.2198], ["H", "4e", 0.1778, 0.1718, 0.592], ["H", "4e", 0.2724, 0.7486, 0.5438], ["H", "4e", 0.3607, 0.2029, 0.9843], ["H", "4e", 0.387, 0.9314, 0.2401], ["N", "4e", 0.0116, 0.638, 0.6487]], "relaxed_in": "r²SCAN+rVV10", "starting_structure": "a measured one from the Crystallography Open Database"}, "values": {"electron_mass_mₑ": 2.8, "electron_masses_by_direction_mₑ": {"at 18° from the normal to the ab plane": 2.1, "at 18° from a": 2.6, "along b": 4.5}, "electron_density_of_states_mass_mₑ": 6.5, "effective_density_of_conduction_states_at_300_K_per_cm3": 4.2e+20, "conduction_bottom_at": "near k = (0.19, 0.21, −0.09)", "distance_to_the_next_conduction_band_eV": 0.44, "hole_mass_mₑ": 4.2, "hole_masses_by_direction_mₑ": {"at 10° from c": 3.0, "along b": 3.6, "at 10° from the normal to the bc plane": 9.0}, "hole_density_of_states_mass_mₑ": 6.4, "effective_density_of_valence_states_at_300_K_per_cm3": 4.1e+20, "valence_top_at": "near k = (0, 0.31, 0)", "distance_to_the_next_valence_band_eV": 0.0}, "ground_state": {"method": "r²SCAN+rVV10", "program": "dft", "energy_above_hull_meV_per_atom": 122, "magnetic_order": "none"}, "notes_on_the_results": {"notes": ["The remaining notes are on the crystal's structure and ground state.", "Its volume ends 8% smaller than in the measured structure from which it began. The calculation leaves out thermal and zero-point expansion."], "on_the_method": {"known_error": "We have no test on crystals of molecules or on bands as narrow as its holes', whose masses depend strongly on the functional, and whose real carriers often hop as small polarons."}}, "run_times": {"this_property": ["r²SCAN+rVV10 single point with band energies, 6 runs (32 atoms, 36 k-points): from 5 s (bands at 70 k-points) to 11 s (bands at 289 k-points) on 16 vCPUs (AMD EPYC), summing to 49 s.", "r²SCAN+rVV10 single point with band energies (32 atoms, 36 k-points, bands at 2 k-points): 6 s on 4 vCPUs (AMD EPYC).", "BoltzTraP2, band interpolation and Boltzmann transport (32 atoms, 6 bands, 601 irreducible k-points): 36 s on 4 vCPUs (AMD EPYC).", "Together these used 16 vCPU-minutes."]}}